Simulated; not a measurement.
{"formula": "Co3Mn3S8", "space_group": "R-3m", "property": "plasma frequency and Fermi velocity", "method": {"name": "r²SCAN", "program": "The DFT code and BoltzTraP2 26.3.1", "known_error": "In our tests on 28 metals, its plasma frequencies missed the measured ones by 13% in the median and were mostly too high, most of all in the magnets Fe and FeSn, at 1.7 and 2.6 times the measured."}, "notes": ["BoltzTraP2 interpolated the bands from 111 irreducible k-points. The sums over the Fermi surface are at 300 K, without spin–orbit coupling. The plasma frequency is Drude's, unscreened. All electrons are taken to have one mean free path λ, which isn't calculated. Correlations that make electrons heavier are left out.", "These are the figures of the magnetic order that is given, and can change much with that order.", "The remaining notes are on the crystal's structure and ground state.", "Without a U, r²SCAN can turn an insulating sulfide or selenide with moments into a metal, as r²SCAN did GaV₄S₈ in our tests, though most such metals had no gap in HSE06 either.", "r²SCAN can give a metal moments that are too large, or that the real one lacks, and can choose the wrong order."], "caution": "Some of these results are doubtful; see the notes after them.", "values": {"plasma_frequency_eV": 1.38, "rms_fermi_velocity_1e5_m_per_s": 1.92, "resistivity_times_mean_free_path_1e-16_ohm_m2": 58.1, "lowest_plasma_frequency_eV": 1.25, "highest_plasma_frequency_eV": 1.61, "resistivity_times_mean_free_path_along_best_axis_1e-16_ohm_m2": 44.3, "resistivity_times_mean_free_path_along_worst_axis_1e-16_ohm_m2": 68.9, "spin_polarisation_of_current_percent": 83}, "structure": {"cell": {"a": 6.891, "c": 17.009}, "sites": [["Co", "9d", 0.5, 0, 0.5], ["Mn", "3a", 0, 0, 0], ["Mn", "6c", 0, 0, 0.3745], ["S", "6c", 0, 0, 0.2345], ["S", "18h", 0.152, 0.848, 0.0931]], "relaxed_in": "r²SCAN", "starting_structure": "a calculated one from the Alexandria database"}, "ground_state": {"method": "r²SCAN", "program": "dft", "energy_above_hull_meV_per_atom": 46, "magnetic_order": "ferrimagnetic", "kind_of_order_is_decided_in_this_method": false}, "notes_on_the_results": {"notes": ["The plasma frequency is 1.25 eV in the ab plane and 1.61 along c, with a root mean square of 1.38.", "The resistivity times λ is 68.9 × 10⁻¹⁶ Ω m² in the ab plane and 44.3 along c, with a harmonic mean of 58.1.", "The mean plasma frequency is 1.32 eV for the majority spin and 0.41 eV for the minority spin, which add in squares. In these sums the two spins have 0.30 and 0.03 states per eV and atom, with root-mean-square velocities of 1.94 and 1.76 × 10⁵ m/s. With one relaxation time, the current's spin polarisation is 83%, in favour of the majority spin.", "In this method it has few carriers, whose number rests on a slight overlap of the bands, so these figures are only rough.", "The remaining notes are on the crystal's structure and ground state.", "The magnetic order is undecided, since most of the net moment is that of Mn spins, alone or in chains or layers, on which the other spins' couplings largely cancel, and no order was obtained that differs only in that these alternate.", "The Mn ions lie on a symmetry axis and, by a rough count from the net moment, may have their d level partly filled, and no run started from a Jahn–Teller distortion that alternates from ion to ion. So r²SCAN could have missed a gap that needs such a distortion, or an order of the orbitals or charges.", "In its magnetic order, a distortion shifts atoms by up to 0.02 Å, which is averaged out in the structure that is given."]}, "run_times": {"this_property": ["r²SCAN single point with band energies, 3 runs (14 atoms, 7×7×7 k-mesh, spin-polarised): from 23 s (bands at 44 k-points) to 54 s (bands at 320 k-points) on 16 vCPUs (AMD EPYC), summing to 1.8 min.", "BoltzTraP2, band interpolation and Boltzmann transport, 2 runs (14 atoms, 8 bands): 3 s (111 irreducible k-points) and 4 s (44 irreducible k-points) on 4 vCPUs.", "Together these used 28 vCPU-minutes."]}}